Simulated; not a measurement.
{"formula": "La3Ir2", "space_group": "R-3", "property": "vacancy", "of": {"defect": "La vacancy", "site": ["La", "3a", 0, 0, 0], "charge": 0}, "method": {"name": "r²SCAN supercell, relaxed in a fixed cell", "program": "dft", "known_error": "In 25 pure metals the vacancy's energy was 0.3 eV from the measured one on average and up to 1.1 eV off; no alloy or metallic compound was checked, and of magnetic compounds only two oxides, whose O vacancies were 0.3 and 0.9 eV too high."}, "notes": ["It is in a supercell of 60 atoms that repeats every 11.8 Å.", "In the compound the chemical potential of La is at most its element's, and wherever it is lower, the vacancy costs less by as much.", "An element's sites are numbered in the order in which the structure lists them.", "The values leave out spin–orbit coupling."], "caution": "Some of these results are doubtful; see the notes after them.", "values": {"formation_energy_with_its_atom_put_in_its_element_eV": 0.66, "the_same_with_no_atom_moved_eV": 2.31, "element_as": "double hcp La (space group P6_3/mmc)", "change_of_net_moment_muB": null}, "structure": {"cell": {"a": 8.914, "c": 17.447}, "sites": [["La", "3a", 0, 0, 0], ["La", "6c", 0, 0, 0.1977], ["La", "18f", 0.0127, 0.2661, 0.5931], ["Ir", "18f", 0.0168, 0.6162, 0.5717]], "relaxed_in": "r²SCAN", "starting_structure": "a calculated one from the Materials Project"}, "ground_state": {"method": "r²SCAN", "program": "dft", "energy_above_hull_meV_per_atom": 10, "magnetic_order": "none"}, "notes_on_the_results": {"notes": ["Of the sites that DFT relaxed, the cheapest is La1.", "Relaxing moves the nearest atoms: 6 Ir by 0.21 Å outwards; 8 La by 0.22 to 0.35 Å inwards.", "A learned potential (PET-OMat) gave DFT its first guess, and found no other low minimum by pushing the atoms around this vacancy. From the undistorted crystal, DFT reached the same energy. Further sites were relaxed only with that potential, which can't rule out La2 and La3.", "It came out with a moment of 0.5 μB, which isn't settled, since r²SCAN gives false moments to some non-magnetic metals."]}, "run_times": {"this_property": ["The learned potential PET-OMat, relaxations of a supercell with a vacancy (59 atoms, 3 defect positions): 38 s on 16 vCPUs (AMD EPYC).", "r²SCAN relaxation in a fixed cell, 5 runs (3×3×3 k-mesh): from 54 s (59 atoms, 6 steps) to 6.6 min (59 atoms, spin-polarised, 4 steps) on 16 vCPUs, summing to 13 min.", "r²SCAN single point, 6 runs: from 98 s to 4.9 min (both of those: 59 atoms, 3×3×3 k-mesh, spin-polarised) on 16 vCPUs, summing to 19 min.", "r²SCAN single point, 3 runs: from 29 s (15 atoms, 108 k-points) to 5.6 min (59 atoms, 3×3×3 k-mesh, spin-polarised) on 4 vCPUs, summing to 7.6 min.", "Together these used 9.3 vCPU-hours.", "Its runs, timed or not, include those on the perfect crystal, but not any shared ones behind its element's energy."]}}